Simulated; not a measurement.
{"formula": "Pt7Al2Sn", "space_group": "I4/mmm", "property": "Bader charges", "method": {"name": "r²SCAN, with Bader's analysis of the density", "program": "our DFT code", "known_error": "In our tests on over 100 crystals, our DFT code's and VASP's mean charges of an element differed by 0.01 e in the median, and by about 0.3 e at most, in perchlorates, where our DFT code's match a calculation with all the electrons."}, "notes": ["Sites are numbered by element in the order of the structure's list, and are given only where an element's atoms differ by 0.05 e or more.", "A Bader charge is not an oxidation state: in a salt it's usually smaller, and in an alloy it also counts how the atoms share the space.", "Our own script averages the atoms' charges, and gives any maximum of the density on a bond between two like atoms of a non-metal or metalloid to those atoms.", "Electrons between the atoms, as in an electride, count as an atom's unless the density has a maximum there.", "The values leave out spin–orbit coupling."], "structure": {"cell": {"a": 4.056, "c": 19.681}, "sites": [["Pt", "2a", 0, 0, 0], ["Pt", "4d", 0, 0.5, 0.25], ["Pt", "8g", 0, 0.5, 0.1016], ["Al", "4e", 0, 0, 0.1763], ["Sn", "2b", 0, 0, 0.5]], "relaxed_in": "r²SCAN", "starting_structure": "a calculated one from the Alexandria database"}, "values": {"mean_charges_e": {"Pt": -0.82, "Al": 2.26, "Sn": 1.23}, "charges_of_unlike_sites_e": {"Pt1": -0.43, "Pt2": -1.11, "Pt3": -0.77}, "mean_basin_volumes_Å3": {"Pt": 20.0, "Al": 4.2, "Sn": 13.7}}, "ground_state": {"method": "r²SCAN", "program": "our DFT code", "energy_above_hull_meV_per_atom": 77, "magnetic_order": "none"}, "run_times": {"this_property": ["Our DFT code, r²SCAN single point with Bader charges (10 atoms, 576 k-points): 49 s on 4 vCPUs (Intel Xeon)."]}}